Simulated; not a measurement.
{"formula": "CuF2", "space_group": "P2_1/c", "property": "relaxed structure and ground state", "method": {"name": "r²SCAN0", "program": "dft", "in_general": "The crystal is relaxed with density functional theory in a plane-wave PAW code, using r²SCAN0, a hybrid of r²SCAN with a quarter of exact exchange, with spin. DFT starts from a learned potential's guess (PET-MAD or PET-OMat) where that lies near the starting structure, and from the starting structure too where the guess goes far. A few collinear magnetic orders are tried wherever a moment survives, and the relaxation keeps the starting symmetry unless such an order lowers it. All this is at 0 K, for perfectly ordered crystals, without zero-point energy, spin–orbit coupling, a Hubbard U or long-range dispersion forces. Here r²SCAN relaxes each crystal first and searches its magnetic orders. r²SCAN0 then relaxes it again on a coarser k-mesh, and its energy is corrected to the usual mesh by the change that r²SCAN shows between the two. In HSE06, where we tested it, that leaves an error of about 2 meV per atom in an insulator, and up to 20 in a metal. Where both functionals give a crystal no moments and a gap of over 0.15 eV, and r²SCAN shows that the coarser mesh displaces its structure, that is corrected in the same way."}, "values": {"volume_Å3_per_atom": 11.26, "density_g_per_cm3": 4.99, "formation_energy_eV_per_atom": -2.149, "band_gap_eV": 6.26, "least_direct_gap_eV": 6.48, "magnetic_order": "antiferromagnetic", "net_spin_moment_μB_per_formula_unit": 0.0, "largest_atomic_spin_moment_μB": 0.85}, "structure": {"cell": {"a": 3.29, "b": 4.523, "c": 5.314, "beta": 121.29}, "sites": [["Cu", "2a", 0, 0, 0], ["F", "4e", 0.2533, 0.2009, 0.7932]], "relaxed_in": "r²SCAN0", "starting_structure": "a measured one from the Crystallography Open Database", "before_relaxation": {"space_group": "P2_1/c", "cell": {"a": 3.309, "b": 4.569, "c": 5.362, "beta": 121.11}, "sites": [["Cu", "2a", 0, 0, 0], ["F", "4e", 0.2558, 0.2032, 0.7951]]}}, "measured": ["Measured at an unlisted temperature: a = 3.309 Å, b = 4.569 Å, c = 5.362 Å and β = 121.11° (Fischer et al., Journal of Physics and Chemistry of Solids 35, 1683, 1974; COD 1533167). The relaxed volume is 2.6% smaller. In the measured cell, the relaxed fractional coordinates put every atom within 0.02 Å of its measured place."], "notes_on_the_results": {"notes": ["Relaxed CuF₂: space group P2_1/c, 6 atoms in the primitive cell, 11.26 Å³ per atom, 4.99 g/cm³", "Neighbours: Cu has 6 F (2 at 1.90, 2 at 1.92 and 2 at 2.29 Å) [CuF₆ octahedron, uneven bonds, angles 78 to 102°]. F has 3 Cu (1 at 1.90, 1 at 1.92 and 1 at 2.29 Å, the nearest two 132° apart). The shortest Cu–Cu distance is 3.29 Å.", "Formation energy: −2.149 eV per atom, from fcc Cu (space group Fm-3m) and F₂ molecules.", "Magnetism: antiferromagnetic, with no net moment. Spins are opposed in all of the Cu–Cu pairs at 3.29 Å and in all at 3.49 Å. The spins form alternating (1 0 −2) layers, 2.5 Å apart. The moments within atomic spheres, whose radii are about 0.4 of each atom's shortest bond and so grow with it, are Cu ±0.85 μB. r²SCAN searched the magnetic orders from 11 collinear starts, and its best with opposed spins was then relaxed in r²SCAN0, as were parallel spins. In r²SCAN0 it lies 12.9 meV per Cu below them. In r²SCAN itself, the best order with opposed spins lies 27 meV per Cu below parallel spins.", "r²SCAN had relaxed the crystal to 11.48 Å³ per atom.", "Band gap (r²SCAN0): 6.26 eV, indirect. The least direct gap is 6.48 eV. That is in the zone of the magnetic cell, which is twice as large as the crystal's primitive cell and folds its bands. On this structure r²SCAN's gap is 1.27 eV, and its least direct gap is 1.46 eV."]}, "run_times": {"this_calculation": ["r²SCAN single point, 20 runs: from 5 s (6 atoms, 160 k-points, light settings) to 19 s (12 atoms, 80 k-points, spin-polarised, light settings) on 4 vCPUs, summing to 3.5 min.", "r²SCAN single point, 2 runs (12 atoms, spin-polarised): 5 s (96 k-points, light settings) and 8 s (294 k-points) on 16 vCPUs.", "r²SCAN relaxation, 4 runs (spin-polarised): from 7 s (12 atoms, 294 k-points, 2 steps) to 13 s (12 atoms, 72 k-points, 5 steps) on 16 vCPUs (Intel Xeon), summing to 42 s.", "r²SCAN0 single point, 2 runs (spin-polarised): 13 s (12 atoms, 48 k-points) and 20 s (6 atoms, 96 k-points) on 16 vCPUs.", "PBEsol+U single point, 4 runs (spin-polarised): from 3 s (6 atoms, 40 k-points) to 5 s (12 atoms, 24 k-points) on 4 vCPUs (AMD EPYC), summing to 16 s.", "PBEsol+U search for the lowest filling of the orbitals, 2 runs (spin-polarised, light settings): 8 s (12 atoms, 24 k-points) and 9 s (6 atoms, 40 k-points) on 4 vCPUs (AMD EPYC).", "r²SCAN0 single point, 2 runs (spin-polarised): 80 s (6 atoms, 96 k-points) and 93 s (12 atoms, 48 k-points) on 16 vCPUs.", "r²SCAN0 relaxation, 2 runs (spin-polarised): 34 s (6 atoms, 96 k-points, 5 steps) and 60 s (12 atoms, 48 k-points, 8 steps) on 16 vCPUs (AMD EPYC).", "r²SCAN single point with band energies, 2 runs (12 atoms, 294 k-points, spin-polarised): 6 s (bands at 15 k-points) and 16 s (bands at 153 k-points) on 16 vCPUs.", "r²SCAN0 single point with band energies (12 atoms, 75 k-points, bands at 4 k-points, spin-polarised): 50 s on 16 vCPUs (Intel Xeon).", "Together these used 2.2 vCPU-hours."]}}